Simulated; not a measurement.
{"formula": "CeAg2HgCl8", "space_group": "P2/m", "property": "electric field gradients and quadrupole couplings", "method": {"name": "r²SCAN+rVV10", "program": "dft", "known_error": "These runs use's own PAW data, which differ from the ground state's."}, "notes": ["The gradients are for atoms at rest. Vzz is the tensor's principal value of largest size. A coupling is the size of eQVzz/h, for the isotope's tabulated quadrupole moment Q (Stone, IAEA, INDC(NDS)-0833, 2021). A site's number counts its element's sites in the structure's order.", "Spin–orbit coupling is left out, which can move the gradients at and beside Ce and Hg. In our tests it moved some heavy elements' by next to nothing, and Bi's in Bi₂Se₃ by over half.", "We haven't compared a gradient at Hg with measurement, so the known error doesn't cover it.", "The remaining notes are on the crystal's structure and ground state.", "r²SCAN+rVV10 puts Cu's and Ag's filled d levels too high, so such a compound's gap is typically 1 to 2 eV too narrow, and can close.", "With spin–orbit coupling a gap in r²SCAN+rVV10 is usually too narrow, so it needn't be nearer the real one than the gap without."], "values": {"sites": {"Ag": {"Vzz_1e21_V_per_m2": -0.33, "asymmetry": 0.33}, "Ce": {"Vzz_1e21_V_per_m2": null}, "Hg": {"Vzz_1e21_V_per_m2": -33.5, "asymmetry": 0.25, "Vzz_axis": "towards a neighbouring Cl", "isotope": "201Hg", "quadrupole_coupling_size_MHz": 313, "highest_NQR_line_MHz": 158}, "Cl1": {"Vzz_1e21_V_per_m2": -5.82, "asymmetry": 0.22, "isotope": "35Cl", "quadrupole_coupling_size_MHz": 11.5, "highest_NQR_line_MHz": 5.79}, "Cl2": {"Vzz_1e21_V_per_m2": 19.7, "asymmetry": 0.47, "isotope": "35Cl", "quadrupole_coupling_size_MHz": 38.9, "highest_NQR_line_MHz": 20.1}, "Cl3": {"Vzz_1e21_V_per_m2": -6.78, "asymmetry": 0.63, "isotope": "35Cl", "quadrupole_coupling_size_MHz": 13.4, "highest_NQR_line_MHz": 7.13}}}, "structure": {"cell": {"a": 6.03, "b": 8.276, "c": 6.262, "beta": 93.3}, "sites": [["Ag", "2i", 0, 0.2591, 0], ["Ce", "1g", 0.5, 0, 0.5], ["Hg", "1h", 0.5, 0.5, 0.5], ["Cl", "2m", 0.2383, 0, 0.1548], ["Cl", "2n", 0.2478, 0.5, 0.1813], ["Cl", "4o", 0.2571, 0.2315, 0.6647]], "relaxed_in": "r²SCAN+rVV10", "starting_structure": "a calculated one from the Alexandria database"}, "ground_state": {"method": "r²SCAN+rVV10", "program": "dft", "energy_above_hull_meV_per_atom": 26, "magnetic_order": "none"}, "notes_on_the_results": {"notes": ["In 10²¹ V/m², Vzz comes out as −4.85 (asymmetry 0.71) at Ce. That isn't given as a value, since the f shell may be partly filled, and this calculation can't be relied on for which of its orbitals are filled."]}, "run_times": {"this_property": ["r²SCAN+rVV10 single point with electric field gradients (12 atoms, 126 k-points): 44 s on 4 vCPUs (Intel Xeon)."]}}